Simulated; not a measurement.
{"formula": "HfTa5W6", "space_group": "Immm", "property": "electric field gradients and quadrupole couplings", "method": {"name": "r²SCAN", "program": "dft", "known_error": "In our tests on 74 crystals, 83 quadrupole couplings of various elements lay typically 10% from the measured ones, and within 25% four times in five, though small ones can be far off."}, "notes": ["The gradients are for atoms at rest. Vzz is the tensor's principal value of largest size. A coupling is the size of eQVzz/h, for the isotope's tabulated quadrupole moment Q (Stone, IAEA, INDC(NDS)-0833, 2021). A site's number counts its element's sites in the structure's order.", "Spin–orbit coupling is left out, which can move the gradients at and beside Hf, Ta and W. In our tests it moved some heavy elements' by next to nothing, and Bi's in Bi₂Se₃ by over half.", "We haven't compared a gradient at W1 and W2 with measurement, so the known error doesn't cover it."], "caution": "Some of these results are doubtful; see the notes after them.", "values": {"sites": {"Hf": {"Vzz_1e21_V_per_m2": -2.03, "asymmetry": 0.98, "isotope": "177Hf", "quadrupole_coupling_size_MHz": 165, "highest_NQR_line_MHz": 31.7}, "Ta1": {"Vzz_1e21_V_per_m2": -2.16, "asymmetry": 0.39, "isotope": "181Ta", "quadrupole_coupling_size_MHz": 166, "highest_NQR_line_MHz": 34.9}, "Ta2": {"Vzz_1e21_V_per_m2": null}, "Ta3": {"Vzz_1e21_V_per_m2": null}, "W1": {"Vzz_1e21_V_per_m2": 5.44, "asymmetry": 0.53}, "W2": {"Vzz_1e21_V_per_m2": 4.57, "asymmetry": 0.3}}}, "structure": {"cell": {"a": 4.574, "b": 6.49, "c": 13.757}, "sites": [["Hf", "2a", 0, 0, 0], ["Ta", "2d", 0.5, 0, 0.5], ["Ta", "4i", 0, 0, 0.3328], ["Ta", "4j", 0.5, 0, 0.1659], ["W", "4h", 0, 0.2441, 0.5], ["W", "8l", 0, 0.2526, 0.1687]], "relaxed_in": "r²SCAN", "starting_structure": "a calculated one from the Alexandria database"}, "ground_state": {"method": "r²SCAN", "program": "dft", "energy_above_hull_meV_per_atom": 78, "magnetic_order": "none"}, "notes_on_the_results": {"notes": ["In 10²¹ V/m², Vzz comes out as −1.27 (asymmetry 0.53) at Ta2 and +0.93 (asymmetry 0.15) at Ta3. That isn't given as a value, since it changes much with the k-points.", "At Hf, a coarser mesh of k-points changes the gradient by 11%.", "At Ta1, W1 and W2, a coarser mesh of k-points may change the gradient by up to a quarter, or by 0.04 × 10²¹ V/m² where it is small.", "Where the asymmetry is near 1, Vzz's sign and axis say little."]}, "run_times": {"this_property": ["r²SCAN single point with electric field gradients, 2 runs (12 atoms): 14 s (480 k-points) and 20 s (960 k-points) on 16 vCPUs (Intel Xeon)."]}}